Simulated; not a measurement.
{"material": "amorphous Be₀.₈In₀.₂O₁.₁ on GaN", "family": "amorphous insulators on GaN and silicon carbide", "design": {"channel": "GaN", "host": "Be", "guest": "In", "share": 0.2, "nitrogen": 0}, "what": "one periodic stack of amorphous Be₀.₈In₀.₂O₁.₁ and GaN(0001), with two interfaces", "formula": "Be56Ga120In14H18N120O86", "method": "Quenched from the melt with the learned potential PET-MAD, and partly relaxed in r²SCAN with the channel's inner planes held. The barriers use this stack's line-up, HSE06 edges for the channel, and dielectric-dependent PBE0 edges for the vibrating glass. The channel is two mirrored halves, whose backs are capped with hydrogen and face each other across a gap.", "check_against_measurements": {"summary": "Barriers for holes were compared with 18 photoemission values from three groups, mostly of simple oxides on GaN. A change of insulator within one group's values was 0.63 eV off, against 1.03 eV for predicting no change, but among the metal oxides alone it was hardly better than predicting no change. Barriers for electrons failed the same check (1.6 eV off, no better than no change), and oxynitrides, the interface's own dipole and the other properties are unchecked.", "properties": {"barrier for holes": {"bar": "missed, with an error in a change of 0.63 eV, where 0.5 was allowed and predicting no change gives 1.03", "least_change_taken_as_resolved": "0.65 eV"}}, "failed": {"barrier for electrons": "an error in a change of 1.63 eV, against a bar of 0.50 and 1.60 for predicting no change"}}, "known_limit": "Against 12 measured cases on GaN and SiC, ten of this method's conduction edges were within about 0.8 eV, as often high as low. MgO's was about 3 eV too low, and that of an oxide of Al and Ti 1.5 eV too high. So a change in the barrier for electrons between insulators was no better than predicting none.", "caveats": ["By our own rule, a cell is partly crystallised if its cations' strongest Bragg peak is over half a perfect crystal's. Glassy ones have 0.15 to 0.4 of it, and some lie between.", "The hybrid's gaps of these glasses can miss those of real films by about 2 eV either way. Silica's is 9.9 eV against a measured 8.9 (Afanas'ev and Stesmans, 2000), and MgO's barriers on GaN are 2.3 eV for holes and 0.1 for electrons, against a measured 1.2 and 2.8 (Supardan and colleagues, 2019)."], "quench_ps": 14.4, "partly_crystallised": false, "strongest_bragg_peak_of_the_cations": 0.115, "barriers_ev": {"electrons": 0.955, "holes": 1.373}, "r2scan_gap_at_one_k_point_ev": 2.243, "largest_force_left_ev_angstrom": 0.039, "structure_from_learned_potential": {"lattice_angstrom": [[9.567, 5.524, 0.0], [-9.567, 5.524, 0.0], [0.0, 0.0, 45.702]], "sites_fractional": [["Ga", 0.9945, 0.4964, 0.6143], ["Ga", 0.1664, 0.8276, 0.6129], ["Ga", 0.0049, 0.9955, 0.6136], ["Ga", 0.1597, 0.3306, 0.6126], ["Ga", 0.3289, 0.6613, 0.614], ["Ga", 0.3334, 0.164, 0.6128], ["Ga", 0.4912, 0.4925, 0.6122], ["Ga", 0.6603, 0.8223, 0.6138], ["Ga", 0.4994, 0.995, 0.6131], ["Ga", 0.6675, 0.3362, 0.613], ["Ga", 0.836, 0.6669, 0.6133], ["Ga", 0.8241, 0.1631, 0.6157], ["N", 0.1634, 0.6591, 0.5998], ["N", 0.3329, 0.996, 0.5999], ["N", 0.1662, 0.1662, 0.5996], ["N", 0.3268, 0.497, 0.5988], ["N", 0.4974, 0.826, 0.5991], ["N", 0.4979, 0.3302, 0.5991], ["N", 0.6645, 0.6595, 0.6003], ["N", 0.8309, 0.9945, 0.6029], ["N", 0.6617, 0.1655, 0.5997], ["N", 0.8336, 0.5004, 0.599], ["N", 0.0005, 0.8298, 0.5982], ["N", 0.9913, 0.3279, 0.6002], ["Ga", 0.1662, 0.6653, 0.5571], ["Ga", 0.3334, 0.9994, 0.557], ["Ga", 0.1667, 0.1667, 0.557], ["Ga", 0.3323, 0.5001, 0.5566], ["Ga", 0.4994, 0.832, 0.5568], ["Ga", 0.5, 0.3328, 0.5567], ["Ga", 0.6669, 0.6658, 0.5571], ["Ga", 0.8332, 0.9996, 0.5582], ["Ga", 0.6663, 0.1667, 0.5572], ["Ga", 0.8338, 0.5003, 0.5568], ["Ga", 0.0001, 0.8328, 0.5565], ["Ga", 0.9985, 0.3328, 0.5574], ["N", 0.0, 0.5, 0.5431], ["N", 0.1667, 0.8333, 0.5431], ["N", 0.0, 0.0, 0.5431], ["N", 0.1667, 0.3333, 0.5431], ["N", 0.3333, 0.6667, 0.5431], ["N", 0.3333, 0.1667, 0.5431], ["N", 0.5, 0.5, 0.5431], ["N", 0.6667, 0.8333, 0.5431], ["N", 0.5, 0.0, 0.5431], ["N", 0.6667, 0.3333, 0.5431], ["N", 0.8333, 0.6667, 0.5431], ["N", 0.8333, 0.1667, 0.5431], ["Ga", 0.0, 0.5, 0.5003], ["Ga", 0.1667, 0.8333, 0.5003], ["Ga", 0.0, 0.0, 0.5003], ["Ga", 0.1667, 0.3333, 0.5003], ["Ga", 0.3333, 0.6667, 0.5003], ["Ga", 0.3333, 0.1667, 0.5003], ["Ga", 0.5, 0.5, 0.5003], ["Ga", 0.6667, 0.8333, 0.5003], ["Ga", 0.5, 0.0, 0.5003], ["Ga", 0.6667, 0.3333, 0.5003], ["Ga", 0.8333, 0.6667, 0.5003], ["Ga", 0.8333, 0.1667, 0.5003], ["N", 0.1667, 0.6667, 0.4863], ["N", 0.3333, 1.0, 0.4863], ["N", 0.1667, 0.1667, 0.4863], ["N", 0.3333, 0.5, 0.4863], ["N", 0.5, 0.8333, 0.4863], ["N", 0.5, 0.3333, 0.4863], ["N", 0.6667, 0.6667, 0.4863], ["N", 0.8333, 1.0, 0.4863], ["N", 0.6667, 0.1667, 0.4863], ["N", 0.8333, 0.5, 0.4863], ["N", 0.0, 0.8333, 0.4863], ["N", 1.0, 0.3333, 0.4863], ["Ga", 0.1667, 0.6667, 0.4434], ["Ga", 0.3333, 1.0, 0.4434], ["Ga", 0.1667, 0.1667, 0.4434], ["Ga", 0.3333, 0.5, 0.4434], ["Ga", 0.5, 0.8333, 0.4434], ["Ga", 0.5, 0.3333, 0.4434], ["Ga", 0.6667, 0.6667, 0.4434], ["Ga", 0.8333, 1.0, 0.4434], ["Ga", 0.6667, 0.1667, 0.4434], ["Ga", 0.8333, 0.5, 0.4434], ["Ga", 0.0, 0.8333, 0.4434], ["Ga", 1.0, 0.3333, 0.4434], ["N", 0.0, 0.5, 0.4294], ["N", 0.1667, 0.8333, 0.4294], ["N", 0.0, 0.0, 0.4294], ["N", 0.1667, 0.3333, 0.4294], ["N", 0.3333, 0.6667, 0.4294], ["N", 0.3333, 0.1667, 0.4294], ["N", 0.5, 0.5, 0.4294], ["N", 0.6667, 0.8333, 0.4294], ["N", 0.5, 0.0, 0.4294], ["N", 0.6667, 0.3333, 0.4294], ["N", 0.8333, 0.6667, 0.4294], ["N", 0.8333, 0.1667, 0.4294], ["Ga", 0.0, 0.5, 0.3866], ["Ga", 0.1667, 0.8333, 0.3866], ["Ga", 0.0, 0.0, 0.3866], ["Ga", 0.1667, 0.3333, 0.3866], ["Ga", 0.3333, 0.6667, 0.3866], ["Ga", 0.3333, 0.1667, 0.3866], ["Ga", 0.5, 0.5, 0.3866], ["Ga", 0.6667, 0.8333, 0.3866], ["Ga", 0.5, 0.0, 0.3866], ["Ga", 0.6667, 0.3333, 0.3866], ["Ga", 0.8333, 0.6667, 0.3866], ["Ga", 0.8333, 0.1667, 0.3866], ["N", 0.1667, 0.6667, 0.3726], ["N", 0.3333, 1.0, 0.3726], ["N", 0.1667, 0.1667, 0.3726], ["N", 0.3333, 0.5, 0.3726], ["N", 0.5, 0.8333, 0.3726], ["N", 0.5, 0.3333, 0.3726], ["N", 0.6667, 0.6667, 0.3726], ["N", 0.8333, 1.0, 0.3726], ["N", 0.6667, 0.1667, 0.3726], ["N", 0.8333, 0.5, 0.3726], ["N", 0.0, 0.8333, 0.3726], ["N", 1.0, 0.3333, 0.3726], ["H", 0.3333, 1.0, 0.3503], ["H", 0.1667, 0.1667, 0.3503], ["H", 0.3333, 0.5, 0.3503], ["H", 0.5, 0.8333, 0.3503], ["H", 0.6667, 0.6667, 0.3503], ["H", 0.6667, 0.1667, 0.3503], ["H", 0.8333, 0.5, 0.3503], ["H", 0.0, 0.8333, 0.3503], ["H", 1.0, 0.3333, 0.3503], ["Ga", 0.0078, 0.5034, 0.9994], ["Ga", 0.1812, 0.8407, 0.998], ["Ga", 0.0021, 0.0009, 0.0005], ["Ga", 0.1663, 0.3388, 0.0007], ["Ga", 0.3384, 0.6678, 0.0021], ["Ga", 0.3354, 0.1779, 0.9994], ["Ga", 0.5052, 0.5039, 0.9995], ["Ga", 0.6712, 0.837, 0.0004], ["Ga", 0.5048, 0.0025, 0.0045], ["Ga", 0.6704, 0.34, 0.0005], ["Ga", 0.8475, 0.6766, 0.9976], ["Ga", 0.8376, 0.1641, 0.9989], ["N", 0.172, 0.6715, 0.0138], ["N", 0.3383, 0.0111, 0.014], ["N", 0.1659, 0.1705, 0.0138], ["N", 0.3383, 0.5018, 0.015], ["N", 0.5042, 0.8317, 0.0162], ["N", 0.5034, 0.3384, 0.0145], ["N", 0.6752, 0.6686, 0.0123], ["N", 0.8359, 0.0007, 0.0151], ["N", 0.6746, 0.1732, 0.0135], ["N", 0.8417, 0.507, 0.0128], ["N", 0.0128, 0.8383, 0.0134], ["N", 0.999, 0.3338, 0.0139], ["Ga", 0.167, 0.6677, 0.0566], ["Ga", 0.3326, 0.0014, 0.0567], ["Ga", 0.1664, 0.167, 0.0566], ["Ga", 0.3342, 0.5, 0.0572], ["Ga", 0.5007, 0.8322, 0.0579], ["Ga", 0.5001, 0.3338, 0.0568], ["Ga", 0.6681, 0.6667, 0.0559], ["Ga", 0.8336, 0.0002, 0.057], ["Ga", 0.6691, 0.1685, 0.0567], ["Ga", 0.835, 0.5017, 0.056], ["Ga", 0.0018, 0.8336, 0.0562], ["Ga", 0.9996, 0.3331, 0.0566], ["N", 0.0, 0.5, 0.0708], ["N", 0.1667, 0.8333, 0.0708], ["N", 0.0, 0.0, 0.0708], ["N", 0.1667, 0.3333, 0.0708], ["N", 0.3333, 0.6667, 0.0708], ["N", 0.3333, 0.1667, 0.0708], ["N", 0.5, 0.5, 0.0708], ["N", 0.6667, 0.8333, 0.0708], ["N", 0.5, 0.0, 0.0708], ["N", 0.6667, 0.3333, 0.0708], ["N", 0.8333, 0.6667, 0.0708], ["N", 0.8333, 0.1667, 0.0708], ["Ga", 0.0, 0.5, 0.1137], ["Ga", 0.1667, 0.8333, 0.1137], ["Ga", 0.0, 0.0, 0.1137], ["Ga", 0.1667, 0.3333, 0.1137], ["Ga", 0.3333, 0.6667, 0.1137], ["Ga", 0.3333, 0.1667, 0.1137], ["Ga", 0.5, 0.5, 0.1137], ["Ga", 0.6667, 0.8333, 0.1137], ["Ga", 0.5, 0.0, 0.1137], ["Ga", 0.6667, 0.3333, 0.1137], ["Ga", 0.8333, 0.6667, 0.1137], ["Ga", 0.8333, 0.1667, 0.1137], ["N", 0.1667, 0.6667, 0.1277], ["N", 0.3333, 1.0, 0.1277], ["N", 0.1667, 0.1667, 0.1277], ["N", 0.3333, 0.5, 0.1277], ["N", 0.5, 0.8333, 0.1277], ["N", 0.5, 0.3333, 0.1277], ["N", 0.6667, 0.6667, 0.1277], ["N", 0.8333, 1.0, 0.1277], ["N", 0.6667, 0.1667, 0.1277], ["N", 0.8333, 0.5, 0.1277], ["N", 0.0, 0.8333, 0.1277], ["N", 1.0, 0.3333, 0.1277], ["Ga", 0.1667, 0.6667, 0.1705], ["Ga", 0.3333, 1.0, 0.1705], ["Ga", 0.1667, 0.1667, 0.1705], ["Ga", 0.3333, 0.5, 0.1705], ["Ga", 0.5, 0.8333, 0.1705], ["Ga", 0.5, 0.3333, 0.1705], ["Ga", 0.6667, 0.6667, 0.1705], ["Ga", 0.8333, 1.0, 0.1705], ["Ga", 0.6667, 0.1667, 0.1705], ["Ga", 0.8333, 0.5, 0.1705], ["Ga", 0.0, 0.8333, 0.1705], ["Ga", 1.0, 0.3333, 0.1705], ["N", 0.0, 0.5, 0.1845], ["N", 0.1667, 0.8333, 0.1845], ["N", 0.0, 0.0, 0.1845], ["N", 0.1667, 0.3333, 0.1845], ["N", 0.3333, 0.6667, 0.1845], ["N", 0.3333, 0.1667, 0.1845], ["N", 0.5, 0.5, 0.1845], ["N", 0.6667, 0.8333, 0.1845], ["N", 0.5, 0.0, 0.1845], ["N", 0.6667, 0.3333, 0.1845], ["N", 0.8333, 0.6667, 0.1845], ["N", 0.8333, 0.1667, 0.1845], ["Ga", 0.0, 0.5, 0.2273], ["Ga", 0.1667, 0.8333, 0.2273], ["Ga", 0.0, 0.0, 0.2273], ["Ga", 0.1667, 0.3333, 0.2273], ["Ga", 0.3333, 0.6667, 0.2273], ["Ga", 0.3333, 0.1667, 0.2273], ["Ga", 0.5, 0.5, 0.2273], ["Ga", 0.6667, 0.8333, 0.2273], ["Ga", 0.5, 0.0, 0.2273], ["Ga", 0.6667, 0.3333, 0.2273], ["Ga", 0.8333, 0.6667, 0.2273], ["Ga", 0.8333, 0.1667, 0.2273], ["N", 0.1667, 0.6667, 0.2413], ["N", 0.3333, 1.0, 0.2413], ["N", 0.1667, 0.1667, 0.2413], ["N", 0.3333, 0.5, 0.2413], ["N", 0.5, 0.8333, 0.2413], ["N", 0.5, 0.3333, 0.2413], ["N", 0.6667, 0.6667, 0.2413], ["N", 0.8333, 1.0, 0.2413], ["N", 0.6667, 0.1667, 0.2413], ["N", 0.8333, 0.5, 0.2413], ["N", 0.0, 0.8333, 0.2413], ["N", 1.0, 0.3333, 0.2413], ["H", 0.3333, 1.0, 0.2636], ["H", 0.1667, 0.1667, 0.2636], ["H", 0.3333, 0.5, 0.2636], ["H", 0.5, 0.8333, 0.2636], ["H", 0.6667, 0.6667, 0.2636], ["H", 0.6667, 0.1667, 0.2636], ["H", 0.8333, 0.5, 0.2636], ["H", 0.0, 0.8333, 0.2636], ["H", 1.0, 0.3333, 0.2636], ["Be", 0.5284, 0.6074, 0.6706], ["O", 0.7531, 0.9825, 0.7989], ["Be", 0.5666, 0.8654, 0.7518], ["Be", 0.2466, 0.539, 0.8807], ["O", 0.3774, 0.9412, 0.8741], ["Be", 0.9714, 0.4953, 0.8607], ["O", 0.9185, 0.2287, 0.7641], ["O", 0.9483, 0.434, 0.7883], ["O", 0.9028, 0.7017, 0.9571], ["Be", 0.8592, 0.551, 0.8285], ["O", 0.6866, 0.8402, 0.96], ["Be", 0.6275, 0.589, 0.8257], ["Be", 0.8347, 0.9708, 0.9484], ["O", 0.175, 0.0876, 0.7002], ["Be", 0.747, 0.3325, 0.8968], ["O", 0.669, 0.3724, 0.9612], ["O", 0.2609, 0.9012, 0.819], ["O", 0.3938, 0.3629, 0.8967], ["O", 0.4557, 0.8827, 0.7355], ["O", 0.3993, 0.4657, 0.7515], ["O", 0.8567, 0.9824, 0.9136], ["O", 0.1005, 0.4581, 0.8622], ["O", 0.3382, 0.1667, 0.6535], ["Be", 0.0853, 0.9524, 0.7152], ["O", 0.5612, 0.7533, 0.7727], ["Be", 0.5479, 0.0479, 0.7314], ["O", 0.1105, 0.9173, 0.9198], ["O", 0.6997, 0.4544, 0.906], ["Be", 0.0459, 0.4208, 0.8994], ["O", 0.0012, 0.6537, 0.8444], ["Be", 0.7115, 0.845, 0.6824], ["O", 0.3053, 0.3575, 0.6982], ["Be", 0.8277, 0.5111, 0.6656], ["O", 0.8459, 0.1251, 0.9591], ["O", 0.6291, 0.736, 0.8296], ["Be", 0.3158, 0.3665, 0.9555], ["Be", 0.5278, 0.5864, 0.7685], ["O", 0.693, 0.0216, 0.746], ["Be", 0.9932, 0.8574, 0.9443], ["In", 0.863, 0.5122, 0.9383], ["Be", 0.1151, 0.9826, 0.8898], ["O", 0.9228, 0.4574, 0.8945], ["O", 0.0197, 0.81, 0.6981], ["Be", 0.5771, 0.1924, 0.7848], ["In", 0.5045, 0.3288, 0.9306], ["Be", 0.771, 0.0485, 0.7165], ["Be", 0.0334, 0.8261, 0.6627], ["O", 0.1587, 0.8073, 0.6527], ["Be", 0.6526, 0.0671, 0.6739], ["Be", 0.0005, 0.1155, 0.908], ["Be", 0.4763, 0.5129, 0.8806], ["O", 0.843, 0.7205, 0.8803], ["Be", 0.8308, 0.5078, 0.7289], ["O", 0.5955, 0.5058, 0.8576], ["In", 0.3125, 0.4969, 0.8212], ["O", 0.5167, 0.3422, 0.7194], ["Be", 0.3001, 0.3896, 0.6671], ["In", 0.1633, 0.6545, 0.6801], ["In", 0.5164, 0.6935, 0.9364], ["O", 0.1769, 0.4147, 0.7845], ["O", 0.501, 0.9578, 0.9667], ["O", 0.4716, 0.4987, 0.9579], ["O", 0.9347, 0.2385, 0.8202], ["In", 0.5749, 0.3115, 0.8482], ["Be", 0.2077, 0.2257, 0.7141], ["Be", 0.2876, 0.9722, 0.8528], ["Be", 0.1901, 0.0814, 0.6675], ["O", 0.0952, 0.9095, 0.7466], ["Be", 0.9992, 0.209, 0.7391], ["Be", 0.4571, 0.8726, 0.885], ["O", 0.765, 0.2515, 0.9241], ["O", 0.8224, 0.4026, 0.84], ["O", 0.5928, 0.1296, 0.6993], ["In", 0.5897, 0.0683, 0.9308], ["Be", 0.0142, 0.3239, 0.7908], ["O", 0.5158, 0.1398, 0.7543], ["O", 0.9545, 0.63, 0.7469], ["O", 0.6076, 0.7645, 0.6551], ["In", 0.9789, 0.314, 0.6793], ["Be", 0.9789, 0.7498, 0.8673], ["O", 0.781, 0.7832, 0.7008], ["Be", 0.4908, 0.8182, 0.66], ["O", 0.1897, 0.3831, 0.9607], ["O", 0.8006, 0.1782, 0.6551], ["In", 0.8661, 0.7137, 0.7764], ["O", 0.6095, 0.2079, 0.8811], ["In", 0.7499, 0.8528, 0.8762], ["Be", 0.1824, 0.5188, 0.947], ["Be", 0.5939, 0.2837, 0.7374], ["Be", 0.366, 0.8285, 0.9512], ["O", 0.7658, 0.5909, 0.8126], ["O", 0.8125, 0.5459, 0.6981], ["O", 0.0177, 0.8592, 0.8041], ["O", 0.0271, 0.499, 0.9586], ["O", 0.9225, 0.157, 0.7103], ["O", 0.2479, 0.3077, 0.8453], ["Be", 0.2896, 0.2422, 0.8738], ["O", 0.6842, 0.9586, 0.691], ["O", 0.8835, 0.0314, 0.852], ["Be", 0.6454, 0.824, 0.801], ["Be", 0.8265, 0.3196, 0.7671], ["O", 0.9935, 0.256, 0.9071], ["Be", 0.7009, 0.5823, 0.8879], ["O", 0.1538, 0.3388, 0.6529], ["Be", 0.7675, 0.095, 0.7755], ["O", 0.5262, 0.2681, 0.805], ["Be", 0.6684, 0.6676, 0.7206], ["O", 0.756, 0.3635, 0.7431], ["O", 0.1963, 0.5275, 0.9122], ["O", 0.6849, 0.6305, 0.7522], ["Be", 0.2558, 0.3408, 0.7645], ["Be", 0.8573, 0.7031, 0.6904], ["O", 0.8727, 0.6824, 0.6534], ["Be", 0.309, 0.8023, 0.7446], ["O", 0.5272, 0.9675, 0.6516], ["In", 0.047, 0.236, 0.8582], ["O", 0.4564, 0.8474, 0.9189], ["In", 0.1964, 0.0217, 0.7844], ["O", 0.0816, 0.4769, 0.7103], ["O", 0.2416, 0.8629, 0.9583], ["O", 0.683, 0.383, 0.6521], ["O", 0.5341, 0.5918, 0.7031], ["O", 0.5984, 0.6416, 0.9008], ["O", 0.9712, 0.9674, 0.9611], ["Be", 0.8814, 0.2198, 0.9319], ["Be", 0.4395, 0.0973, 0.8856], ["O", 0.3571, 0.145, 0.8624], ["O", 0.3285, 0.2328, 0.9607], ["Be", 0.4379, 0.3345, 0.7959], ["In", 0.5193, 0.2553, 0.6805], ["In", 0.1045, 0.5482, 0.7551], ["O", 0.1114, 0.8972, 0.8617], ["O", 0.3418, 0.6859, 0.6556], ["O", 0.9742, 0.4951, 0.6558], ["O", 0.0548, 0.9758, 0.6511], ["O", 0.4462, 0.4791, 0.6513], ["O", 0.1433, 0.2328, 0.7427], ["O", 0.5673, 0.8614, 0.8679], ["O", 0.4931, 0.4959, 0.8028], ["Be", 0.2564, 0.9684, 0.9338], ["Be", 0.8421, 0.3158, 0.8148], ["Be", 0.8444, 0.0696, 0.8234], ["O", 0.3882, 0.5796, 0.8658], ["Be", 0.4911, 0.7363, 0.8463], ["Be", 0.4376, 0.4417, 0.7192], ["O", 0.1257, 0.128, 0.8895], ["O", 0.2472, 0.7383, 0.7748], ["O", 0.2901, 0.2332, 0.7851], ["O", 0.4094, 0.094, 0.9212], ["Be", 0.067, 0.7658, 0.7293], ["O", 0.7202, 0.207, 0.792], ["Be", 0.0952, 0.8212, 0.8285], ["O", 0.3696, 0.7144, 0.8234], ["O", 0.3306, 0.6698, 0.9605], ["O", 0.195, 0.7467, 0.7213], ["Be", 0.3002, 0.7835, 0.8068]]}, "structure_after_r2scan": {"lattice_angstrom": [[9.567, 5.524, 0.0], [-9.567, 5.524, 0.0], [0.0, 0.0, 45.702]], "sites_fractional": [["Ga", 0.9941, 0.496, 0.6145], ["Ga", 0.1665, 0.8273, 0.6133], ["Ga", 0.0048, 0.9953, 0.6138], ["Ga", 0.1594, 0.3301, 0.6128], ["Ga", 0.3286, 0.6613, 0.6143], ["Ga", 0.333, 0.1637, 0.6129], ["Ga", 0.491, 0.4922, 0.6128], ["Ga", 0.6601, 0.8221, 0.6139], ["Ga", 0.4994, 0.9952, 0.6131], ["Ga", 0.6673, 0.3364, 0.6132], ["Ga", 0.8359, 0.667, 0.6133], ["Ga", 0.8236, 0.1628, 0.616], ["N", 0.1632, 0.6589, 0.5999], ["N", 0.3325, 0.9957, 0.6], ["N", 0.1659, 0.166, 0.5997], ["N", 0.3269, 0.4969, 0.5991], ["N", 0.4972, 0.8259, 0.5992], ["N", 0.4977, 0.3304, 0.5993], ["N", 0.6639, 0.6592, 0.6005], ["N", 0.8307, 0.9944, 0.603], ["N", 0.662, 0.1658, 0.5997], ["N", 0.8336, 0.5006, 0.599], ["N", 0.0009, 0.8299, 0.5983], ["N", 0.9909, 0.3276, 0.6004], ["Ga", 0.1662, 0.6653, 0.5573], ["Ga", 0.3333, 0.9994, 0.5572], ["Ga", 0.1667, 0.1668, 0.5571], ["Ga", 0.3323, 0.5002, 0.5568], ["Ga", 0.4993, 0.832, 0.5569], ["Ga", 0.4999, 0.333, 0.5569], ["Ga", 0.6667, 0.6656, 0.5573], ["Ga", 0.8332, 0.9997, 0.5583], ["Ga", 0.6663, 0.1669, 0.5573], ["Ga", 0.8339, 0.5004, 0.5569], ["Ga", 0.0002, 0.8328, 0.5566], ["Ga", 0.9984, 0.3328, 0.5575], ["N", 0.0, 0.5, 0.5431], ["N", 0.1667, 0.8333, 0.5431], ["N", 0.0, 0.0, 0.5431], ["N", 0.1667, 0.3333, 0.5431], ["N", 0.3333, 0.6667, 0.5431], ["N", 0.3333, 0.1667, 0.5431], ["N", 0.5, 0.5, 0.5431], ["N", 0.6667, 0.8333, 0.5431], ["N", 0.5, 0.0, 0.5431], ["N", 0.6667, 0.3333, 0.5431], ["N", 0.8333, 0.6667, 0.5431], ["N", 0.8333, 0.1667, 0.5431], ["Ga", 0.0, 0.5, 0.5003], ["Ga", 0.1667, 0.8333, 0.5003], ["Ga", 0.0, 0.0, 0.5003], ["Ga", 0.1667, 0.3333, 0.5003], ["Ga", 0.3333, 0.6667, 0.5003], ["Ga", 0.3333, 0.1667, 0.5003], ["Ga", 0.5, 0.5, 0.5003], ["Ga", 0.6667, 0.8333, 0.5003], ["Ga", 0.5, 0.0, 0.5003], ["Ga", 0.6667, 0.3333, 0.5003], ["Ga", 0.8333, 0.6667, 0.5003], ["Ga", 0.8333, 0.1667, 0.5003], ["N", 0.1667, 0.6667, 0.4863], ["N", 0.3333, 1.0, 0.4863], ["N", 0.1667, 0.1667, 0.4863], ["N", 0.3333, 0.5, 0.4863], ["N", 0.5, 0.8333, 0.4863], ["N", 0.5, 0.3333, 0.4863], ["N", 0.6667, 0.6667, 0.4863], ["N", 0.8333, 1.0, 0.4863], ["N", 0.6667, 0.1667, 0.4863], ["N", 0.8333, 0.5, 0.4863], ["N", 0.0, 0.8333, 0.4863], ["N", 1.0, 0.3333, 0.4863], ["Ga", 0.1667, 0.6667, 0.4434], ["Ga", 0.3333, 1.0, 0.4434], ["Ga", 0.1667, 0.1667, 0.4434], ["Ga", 0.3333, 0.5, 0.4434], ["Ga", 0.5, 0.8333, 0.4434], ["Ga", 0.5, 0.3333, 0.4434], ["Ga", 0.6667, 0.6667, 0.4434], ["Ga", 0.8333, 1.0, 0.4434], ["Ga", 0.6667, 0.1667, 0.4434], ["Ga", 0.8333, 0.5, 0.4434], ["Ga", 0.0, 0.8333, 0.4434], ["Ga", 1.0, 0.3333, 0.4434], ["N", 0.0, 0.5, 0.4294], ["N", 0.1667, 0.8333, 0.4294], ["N", 0.0, 0.0, 0.4294], ["N", 0.1667, 0.3333, 0.4294], ["N", 0.3333, 0.6667, 0.4294], ["N", 0.3333, 0.1667, 0.4294], ["N", 0.5, 0.5, 0.4294], ["N", 0.6667, 0.8333, 0.4294], ["N", 0.5, 0.0, 0.4294], ["N", 0.6667, 0.3333, 0.4294], ["N", 0.8333, 0.6667, 0.4294], ["N", 0.8333, 0.1667, 0.4294], ["Ga", 0.0, 0.5, 0.3866], ["Ga", 0.1667, 0.8333, 0.3866], ["Ga", 0.0, 0.0, 0.3866], ["Ga", 0.1667, 0.3333, 0.3866], ["Ga", 0.3333, 0.6667, 0.3866], ["Ga", 0.3333, 0.1667, 0.3866], ["Ga", 0.5, 0.5, 0.3866], ["Ga", 0.6667, 0.8333, 0.3866], ["Ga", 0.5, 0.0, 0.3866], ["Ga", 0.6667, 0.3333, 0.3866], ["Ga", 0.8333, 0.6667, 0.3866], ["Ga", 0.8333, 0.1667, 0.3866], ["N", 0.1667, 0.6667, 0.3726], ["N", 0.3333, 1.0, 0.3726], ["N", 0.1667, 0.1667, 0.3726], ["N", 0.3333, 0.5, 0.3726], ["N", 0.5, 0.8333, 0.3726], ["N", 0.5, 0.3333, 0.3726], ["N", 0.6667, 0.6667, 0.3726], ["N", 0.8333, 1.0, 0.3726], ["N", 0.6667, 0.1667, 0.3726], ["N", 0.8333, 0.5, 0.3726], ["N", 0.0, 0.8333, 0.3726], ["N", 1.0, 0.3333, 0.3726], ["H", 0.3333, 1.0, 0.3503], ["H", 0.1667, 0.1667, 0.3503], ["H", 0.3333, 0.5, 0.3503], ["H", 0.5, 0.8333, 0.3503], ["H", 0.6667, 0.6667, 0.3503], ["H", 0.6667, 0.1667, 0.3503], ["H", 0.8333, 0.5, 0.3503], ["H", 0.0, 0.8333, 0.3503], ["H", 1.0, 0.3333, 0.3503], ["Ga", 0.0055, 0.5037, 0.9995], ["Ga", 0.1794, 0.8412, 0.998], ["Ga", 0.9999, 0.0011, 0.0005], ["Ga", 0.1648, 0.3393, 0.0007], ["Ga", 0.3366, 0.6682, 0.0021], ["Ga", 0.3337, 0.1785, 0.9996], ["Ga", 0.5034, 0.5044, 0.9995], ["Ga", 0.6695, 0.8373, 0.0004], ["Ga", 0.5035, 0.0032, 0.0043], ["Ga", 0.6686, 0.341, 0.0006], ["Ga", 0.8457, 0.6769, 0.9977], ["Ga", 0.836, 0.1647, 0.999], ["N", 0.1704, 0.6719, 0.0139], ["N", 0.337, 0.0116, 0.014], ["N", 0.1639, 0.1708, 0.0138], ["N", 0.337, 0.5025, 0.015], ["N", 0.5029, 0.8325, 0.0161], ["N", 0.5019, 0.3392, 0.0146], ["N", 0.6738, 0.6692, 0.0124], ["N", 0.8343, 0.0012, 0.0151], ["N", 0.6733, 0.174, 0.0134], ["N", 0.8402, 0.5076, 0.013], ["N", 0.0111, 0.8388, 0.0135], ["N", 0.9978, 0.3345, 0.014], ["Ga", 0.1668, 0.6677, 0.0566], ["Ga", 0.3325, 0.0015, 0.0567], ["Ga", 0.1661, 0.167, 0.0565], ["Ga", 0.3341, 0.5002, 0.0572], ["Ga", 0.5006, 0.8323, 0.0578], ["Ga", 0.4999, 0.334, 0.0569], ["Ga", 0.6679, 0.6667, 0.0559], ["Ga", 0.8334, 0.0002, 0.057], ["Ga", 0.6689, 0.1686, 0.0566], ["Ga", 0.8348, 0.5018, 0.0561], ["Ga", 0.0017, 0.8337, 0.0562], ["Ga", 0.9994, 0.3332, 0.0566], ["N", 0.0, 0.5, 0.0708], ["N", 0.1667, 0.8333, 0.0708], ["N", 0.0, 0.0, 0.0708], ["N", 0.1667, 0.3333, 0.0708], ["N", 0.3333, 0.6667, 0.0708], ["N", 0.3333, 0.1667, 0.0708], ["N", 0.5, 0.5, 0.0708], ["N", 0.6667, 0.8333, 0.0708], ["N", 0.5, 0.0, 0.0708], ["N", 0.6667, 0.3333, 0.0708], ["N", 0.8333, 0.6667, 0.0708], ["N", 0.8333, 0.1667, 0.0708], ["Ga", 0.0, 0.5, 0.1137], ["Ga", 0.1667, 0.8333, 0.1137], ["Ga", 0.0, 0.0, 0.1137], ["Ga", 0.1667, 0.3333, 0.1137], ["Ga", 0.3333, 0.6667, 0.1137], ["Ga", 0.3333, 0.1667, 0.1137], ["Ga", 0.5, 0.5, 0.1137], ["Ga", 0.6667, 0.8333, 0.1137], ["Ga", 0.5, 0.0, 0.1137], ["Ga", 0.6667, 0.3333, 0.1137], ["Ga", 0.8333, 0.6667, 0.1137], ["Ga", 0.8333, 0.1667, 0.1137], ["N", 0.1667, 0.6667, 0.1277], ["N", 0.3333, 1.0, 0.1277], ["N", 0.1667, 0.1667, 0.1277], ["N", 0.3333, 0.5, 0.1277], ["N", 0.5, 0.8333, 0.1277], ["N", 0.5, 0.3333, 0.1277], ["N", 0.6667, 0.6667, 0.1277], ["N", 0.8333, 1.0, 0.1277], ["N", 0.6667, 0.1667, 0.1277], ["N", 0.8333, 0.5, 0.1277], ["N", 0.0, 0.8333, 0.1277], ["N", 1.0, 0.3333, 0.1277], ["Ga", 0.1667, 0.6667, 0.1705], ["Ga", 0.3333, 1.0, 0.1705], ["Ga", 0.1667, 0.1667, 0.1705], ["Ga", 0.3333, 0.5, 0.1705], ["Ga", 0.5, 0.8333, 0.1705], ["Ga", 0.5, 0.3333, 0.1705], ["Ga", 0.6667, 0.6667, 0.1705], ["Ga", 0.8333, 1.0, 0.1705], ["Ga", 0.6667, 0.1667, 0.1705], ["Ga", 0.8333, 0.5, 0.1705], ["Ga", 0.0, 0.8333, 0.1705], ["Ga", 1.0, 0.3333, 0.1705], ["N", 0.0, 0.5, 0.1845], ["N", 0.1667, 0.8333, 0.1845], ["N", 0.0, 0.0, 0.1845], ["N", 0.1667, 0.3333, 0.1845], ["N", 0.3333, 0.6667, 0.1845], ["N", 0.3333, 0.1667, 0.1845], ["N", 0.5, 0.5, 0.1845], ["N", 0.6667, 0.8333, 0.1845], ["N", 0.5, 0.0, 0.1845], ["N", 0.6667, 0.3333, 0.1845], ["N", 0.8333, 0.6667, 0.1845], ["N", 0.8333, 0.1667, 0.1845], ["Ga", 0.0, 0.5, 0.2273], ["Ga", 0.1667, 0.8333, 0.2273], ["Ga", 0.0, 0.0, 0.2273], ["Ga", 0.1667, 0.3333, 0.2273], ["Ga", 0.3333, 0.6667, 0.2273], ["Ga", 0.3333, 0.1667, 0.2273], ["Ga", 0.5, 0.5, 0.2273], ["Ga", 0.6667, 0.8333, 0.2273], ["Ga", 0.5, 0.0, 0.2273], ["Ga", 0.6667, 0.3333, 0.2273], ["Ga", 0.8333, 0.6667, 0.2273], ["Ga", 0.8333, 0.1667, 0.2273], ["N", 0.1667, 0.6667, 0.2413], ["N", 0.3333, 1.0, 0.2413], ["N", 0.1667, 0.1667, 0.2413], ["N", 0.3333, 0.5, 0.2413], ["N", 0.5, 0.8333, 0.2413], ["N", 0.5, 0.3333, 0.2413], ["N", 0.6667, 0.6667, 0.2413], ["N", 0.8333, 1.0, 0.2413], ["N", 0.6667, 0.1667, 0.2413], ["N", 0.8333, 0.5, 0.2413], ["N", 0.0, 0.8333, 0.2413], ["N", 1.0, 0.3333, 0.2413], ["H", 0.3333, 1.0, 0.2636], ["H", 0.1667, 0.1667, 0.2636], ["H", 0.3333, 0.5, 0.2636], ["H", 0.5, 0.8333, 0.2636], ["H", 0.6667, 0.6667, 0.2636], ["H", 0.6667, 0.1667, 0.2636], ["H", 0.8333, 0.5, 0.2636], ["H", 0.0, 0.8333, 0.2636], ["H", 1.0, 0.3333, 0.2636], ["Be", 0.5256, 0.6095, 0.6711], ["O", 0.7427, 0.9827, 0.7996], ["Be", 0.5581, 0.8674, 0.7525], ["Be", 0.2405, 0.5408, 0.881], ["O", 0.3698, 0.9429, 0.8742], ["Be", 0.9657, 0.4967, 0.861], ["O", 0.9131, 0.2271, 0.7646], ["O", 0.9428, 0.434, 0.7885], ["O", 0.8994, 0.7023, 0.9573], ["Be", 0.8524, 0.5523, 0.8288], ["O", 0.6823, 0.8408, 0.9601], ["Be", 0.6198, 0.5901, 0.8261], ["Be", 0.83, 0.9718, 0.9485], ["O", 0.1763, 0.0901, 0.7004], ["Be", 0.7404, 0.3331, 0.8969], ["O", 0.6661, 0.3758, 0.9615], ["O", 0.2547, 0.9052, 0.8191], ["O", 0.3868, 0.3656, 0.8977], ["O", 0.4484, 0.8884, 0.7365], ["O", 0.3937, 0.4647, 0.7519], ["O", 0.8509, 0.9828, 0.9137], ["O", 0.0943, 0.4597, 0.8625], ["O", 0.3372, 0.1688, 0.6536], ["Be", 0.0874, 0.954, 0.7152], ["O", 0.5495, 0.7534, 0.7733], ["Be", 0.5395, 0.0515, 0.7312], ["O", 0.1049, 0.9182, 0.9198], ["O", 0.6939, 0.4552, 0.906], ["Be", 0.0396, 0.4215, 0.8994], ["O", 0.9952, 0.6558, 0.8444], ["Be", 0.7089, 0.8456, 0.6827], ["O", 0.3018, 0.3592, 0.6988], ["Be", 0.8277, 0.512, 0.6656], ["O", 0.843, 0.1266, 0.9593], ["O", 0.6212, 0.737, 0.8302], ["Be", 0.3128, 0.3678, 0.9552], ["Be", 0.52, 0.5886, 0.7689], ["O", 0.688, 0.0205, 0.7465], ["Be", 0.9873, 0.8574, 0.9441], ["In", 0.8584, 0.5135, 0.9381], ["Be", 0.1079, 0.9841, 0.8899], ["O", 0.9171, 0.459, 0.8947], ["O", 0.0182, 0.8113, 0.6982], ["Be", 0.5717, 0.1955, 0.785], ["In", 0.5011, 0.3304, 0.9307], ["Be", 0.7647, 0.047, 0.717], ["Be", 0.0331, 0.8265, 0.6627], ["O", 0.158, 0.8065, 0.6532], ["Be", 0.6484, 0.0675, 0.6742], ["Be", 0.9938, 0.1167, 0.908], ["Be", 0.4699, 0.5147, 0.8812], ["O", 0.837, 0.7212, 0.8805], ["Be", 0.8287, 0.5101, 0.7291], ["O", 0.588, 0.5066, 0.8581], ["In", 0.3057, 0.4989, 0.8217], ["O", 0.5169, 0.3491, 0.7193], ["Be", 0.299, 0.3896, 0.6675], ["In", 0.1617, 0.6525, 0.6806], ["In", 0.5116, 0.695, 0.9363], ["O", 0.1702, 0.4147, 0.7848], ["O", 0.4974, 0.9601, 0.9664], ["O", 0.4687, 0.5005, 0.958], ["O", 0.9269, 0.2384, 0.8207], ["In", 0.5677, 0.3129, 0.8483], ["Be", 0.2054, 0.2265, 0.7146], ["Be", 0.2813, 0.9752, 0.8528], ["Be", 0.1897, 0.0831, 0.6676], ["O", 0.0986, 0.9116, 0.7464], ["Be", 0.9936, 0.2078, 0.7395], ["Be", 0.4491, 0.8738, 0.885], ["O", 0.7582, 0.2518, 0.9244], ["O", 0.817, 0.4044, 0.8403], ["O", 0.5887, 0.131, 0.6992], ["In", 0.5818, 0.0682, 0.93], ["Be", 0.008, 0.3236, 0.7912], ["O", 0.5107, 0.145, 0.7543], ["O", 0.9497, 0.6321, 0.7473], ["O", 0.607, 0.7657, 0.6552], ["In", 0.9769, 0.3132, 0.6796], ["Be", 0.9726, 0.7512, 0.8673], ["O", 0.7783, 0.7829, 0.7008], ["Be", 0.4903, 0.8197, 0.6601], ["O", 0.187, 0.3846, 0.961], ["O", 0.7988, 0.1763, 0.6555], ["In", 0.8594, 0.7133, 0.7769], ["O", 0.6036, 0.2085, 0.8812], ["In", 0.7429, 0.8532, 0.8762], ["Be", 0.1769, 0.5185, 0.9471], ["Be", 0.5908, 0.2895, 0.7378], ["Be", 0.3615, 0.8291, 0.9512], ["O", 0.7587, 0.592, 0.8131], ["O", 0.8124, 0.5472, 0.6981], ["O", 0.0112, 0.8626, 0.8039], ["O", 0.0222, 0.4991, 0.9588], ["O", 0.916, 0.156, 0.7108], ["O", 0.243, 0.3119, 0.8464], ["Be", 0.2839, 0.2452, 0.8746], ["O", 0.6774, 0.9564, 0.6916], ["O", 0.8778, 0.0312, 0.8521], ["Be", 0.635, 0.8239, 0.8016], ["Be", 0.8212, 0.3203, 0.7674], ["O", 0.9866, 0.2575, 0.9073], ["Be", 0.6951, 0.5833, 0.8881], ["O", 0.1529, 0.3381, 0.6532], ["Be", 0.761, 0.0949, 0.7759], ["O", 0.5204, 0.2708, 0.8051], ["Be", 0.664, 0.6707, 0.721], ["O", 0.7524, 0.3666, 0.7436], ["O", 0.1895, 0.5281, 0.9125], ["O", 0.6789, 0.6347, 0.7527], ["Be", 0.2497, 0.341, 0.7649], ["Be", 0.8557, 0.7039, 0.6903], ["O", 0.8734, 0.6836, 0.6534], ["Be", 0.3016, 0.8048, 0.7454], ["O", 0.5252, 0.9682, 0.6517], ["In", 0.0408, 0.2362, 0.8582], ["O", 0.4488, 0.8473, 0.9189], ["In", 0.1922, 0.0243, 0.7841], ["O", 0.0745, 0.4741, 0.7109], ["O", 0.2373, 0.8639, 0.9583], ["O", 0.683, 0.3842, 0.6522], ["O", 0.5278, 0.5972, 0.7038], ["O", 0.5935, 0.6434, 0.901], ["O", 0.9658, 0.9669, 0.9613], ["Be", 0.8746, 0.2202, 0.9321], ["Be", 0.4323, 0.0988, 0.8858], ["O", 0.351, 0.148, 0.8629], ["O", 0.3263, 0.235, 0.9612], ["Be", 0.4319, 0.3375, 0.7962], ["In", 0.5179, 0.2603, 0.6807], ["In", 0.0998, 0.5482, 0.7556], ["O", 0.1043, 0.8994, 0.8617], ["O", 0.3419, 0.6864, 0.6559], ["O", 0.9727, 0.4945, 0.6559], ["O", 0.0542, 0.9764, 0.6515], ["O", 0.447, 0.4791, 0.6521], ["O", 0.1379, 0.2308, 0.7431], ["O", 0.5616, 0.8649, 0.8682], ["O", 0.4863, 0.4983, 0.8034], ["Be", 0.251, 0.9688, 0.9336], ["Be", 0.8359, 0.3174, 0.8151], ["Be", 0.8357, 0.0695, 0.824], ["O", 0.3828, 0.5827, 0.8666], ["Be", 0.484, 0.7382, 0.8469], ["Be", 0.4344, 0.4451, 0.7197], ["O", 0.1199, 0.1299, 0.8899], ["O", 0.2404, 0.7391, 0.7755], ["O", 0.2828, 0.2354, 0.7863], ["O", 0.4031, 0.095, 0.9213], ["Be", 0.0632, 0.7654, 0.7295], ["O", 0.7141, 0.2089, 0.792], ["Be", 0.0885, 0.8258, 0.8284], ["O", 0.3616, 0.7167, 0.8243], ["O", 0.3266, 0.671, 0.9608], ["O", 0.1894, 0.7428, 0.7217], ["Be", 0.2935, 0.7861, 0.8073]]}, "definitions": "The barrier for holes is the channel's valence edge less the insulator's, and that for electrons is the insulator's conduction edge less the channel's. By our own rule, the glass's valence edge passes over one filled level for every 20 anions, which in oxides usually puts it 0.2 to 0.7 eV under the highest, and with nitrogen can put it further. Its conduction edge passes over up to as many empty levels that are spread over fewer than ten atoms.", "run_times": ["r²SCAN and HSE06 on the channel's crystal (4 atoms): 11 s on 16 vCPUs (Intel Xeon).", "melt, quench and vibrations of the glass with PET-MAD, 6 runs (147 atoms): 3,215 to 3,919 s each on 4 vCPUs (AMD EPYC).", "r²SCAN relaxation of the glass in the DFT code, 6 runs (147 atoms): 202 to 343 s each on 16 vCPUs (Intel Xeon).", "levels of the glass in the DFT code, once with HSE06 and twice with dielectric-dependent PBE0, 6 runs (147 atoms): 255 to 648 s each on 16 vCPUs (Intel Xeon).", "melt and quench of the insulator on the channel with PET-MAD, 10 runs (324 atoms): 905 to 3,066 s each on 16 vCPUs (AMD EPYC, Intel Xeon).", "r²SCAN relaxation of the stack in the DFT code, 10 runs (414 atoms): 380 to 830 s each on 16 vCPUs (Intel Xeon)."]}